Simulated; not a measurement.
{"formula": "NaSi3BO8", "space_group": "P-1", "property": "the elastic constants, and the bulk, shear and Young's moduli, in a hybrid", "method": {"name": "small strains in a hybrid, starting from the crystal as relaxed in HSEsol", "program": "dft", "run_in": "HSEsol", "as_run": ["The DFT code strained the relaxed crystal in HSEsol. Its stresses are corrected for a coarse k-mesh by runs of r²SCAN."], "by_quantity": ["bulk modulus: HSEsol, Hill's mean"], "in_general": "The crystal is strained slightly along each independent direction, in the hybrid that relaxed it and its own magnetic order. Each cell's atoms are relaxed on a coarse k-mesh, and r²SCAN's change of stress on a fine one corrects for that, except in a magnetic or correlated insulator, or where a strain nearly closes r²SCAN's gap. The moduli are Hill's means at 0 K. The DFT code relaxes the crystal and each strained cell's atoms, and gives the stresses. Our own scripts combine them and fit the constants."}, "notes": ["The DFT code strained the relaxed crystal in HSEsol. Its stresses are corrected for a coarse k-mesh by runs of r²SCAN."], "values": {"bulk_modulus_in_GPa": 74, "shear_modulus_in_GPa": 50, "Young's_modulus_in_GPa": 121}, "structure": {"cell": {"a": 6.79, "b": 7.174, "c": 7.417, "alpha": 115.19, "beta": 100.7, "gamma": 107.11}, "sites": [["Na", "2i", 0.1325, 0.2631, 0.2486], ["Si", "2i", 0.2092, 0.8159, 0.1967], ["Si", "2i", 0.3192, 0.8043, 0.6019], ["Si", "2i", 0.3541, 0.5484, 0.8207], ["B", "2i", 0.2217, 0.1737, 0.8526], ["O", "2i", 0.004, 0.1433, 0.8723], ["O", "2i", 0.2035, 0.7097, 0.3505], ["O", "2i", 0.2121, 0.9444, 0.7492], ["O", "2i", 0.2346, 0.651, 0.983], ["O", "2i", 0.2726, 0.2821, 0.732], ["O", "2i", 0.2748, 0.5734, 0.6122], ["O", "2i", 0.3825, 0.3092, 0.0725], ["O", "2i", 0.418, 0.0609, 0.3251]], "relaxed_in": "HSEsol", "starting_structure": "a measured one from the Crystallography Open Database"}, "notes_on_the_results": {"notes": ["Elastic constants in GPa (atoms relaxed under strains of about 1%, x along a and y in the plane of a and b): C₁₁ = 228, C₁₂ = 11.5, C₁₃ = 50.0, C₂₂ = 170, C₂₃ = 42.4, C₃₃ = 115, C₄₄ = 59.4, C₅₅ = 39.4, C₆₆ = 38.3, C₁₄ = −0.4, C₁₅ = 14.7, C₁₆ = 6.7, C₂₄ = −33.3, C₂₅ = 5.7, C₂₆ = −13.3, C₃₄ = −21.8, C₃₅ = 6.0, C₃₆ = 6.5, C₄₅ = −0.2, C₄₆ = 7.0, C₅₆ = −4.5.", "A polycrystal, by Hill's mean: bulk modulus 73.8 GPa, shear modulus 49.6 GPa, Young's modulus 121 GPa, Poisson's ratio 0.23.", "Held at HSEsol's lattice and not its own, and with its atoms relaxed, r²SCAN gives a bulk modulus of 79.0 GPa and a shear modulus of 50.8 GPa."]}, "run_times": {"this_calculation": ["r²SCAN relaxation in a fixed cell for the elastic constants, 13 runs (26 atoms, 64 k-points): from 19 s (5 steps) to 90 s (6 steps) on 16 vCPUs (Intel Xeon), summing to 9.2 min.", "HSEsol relaxation in a fixed cell for the elastic constants, 12 runs (26 atoms, 18 k-points): from 3.3 min (5 steps) to 14 min (6 steps) on 16 vCPUs (Intel Xeon), summing to 79 min.", "r²SCAN single point for the elastic constants, 12 runs (26 atoms, 18 k-points): 10 to 16 s each on 4 vCPUs (Intel Xeon), summing to 2.7 min.", "r²SCAN single point for the elastic constants, 12 runs (26 atoms, 64 k-points): 6 to 25 s each on 16 vCPUs, summing to 2.2 min.", "Together these used 24 vCPU-hours."]}}